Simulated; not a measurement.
{"formula": "ScRhAuZn", "space_group": "I-4m2", "property": "electric field gradients and quadrupole couplings", "method": {"name": "r²SCAN", "program": "dft", "known_error": "These runs use's own PAW data, which differ from the ground state's."}, "notes": ["The gradients are for atoms at rest. Vzz is the tensor's principal value of largest size. A coupling is the size of eQVzz/h, for the isotope's tabulated quadrupole moment Q (Stone, IAEA, INDC(NDS)-0833, 2021).", "Spin–orbit coupling is left out, which can move the gradients at and beside Au. In our tests it moved some heavy elements' by next to nothing, and Bi's in Bi₂Se₃ by over half."], "caution": "Some of these results are doubtful; see the notes after them.", "values": {"sites": {"Sc": {"Vzz_1e21_V_per_m2": -1.13, "asymmetry": 0.0, "isotope": "45Sc", "quadrupole_coupling_size_MHz": 6.03, "highest_NQR_line_MHz": 1.29}, "Rh": {"Vzz_1e21_V_per_m2": 2.85, "asymmetry": 0.0}, "Au": {"Vzz_1e21_V_per_m2": 14.6, "asymmetry": 0.0, "Vzz_axis": "along c", "isotope": "197Au", "quadrupole_coupling_size_MHz": 193, "highest_NQR_line_MHz": 96.5}, "Zn": {"Vzz_1e21_V_per_m2": -1.84, "asymmetry": 0.0, "isotope": "67Zn", "quadrupole_coupling_size_MHz": 5.44, "highest_NQR_line_MHz": 1.63}}}, "structure": {"cell": {"a": 4.115, "c": 7.485}, "sites": [["Sc", "2a", 0, 0, 0], ["Rh", "2c", 0, 0.5, 0.25], ["Au", "2d", 0, 0.5, 0.75], ["Zn", "2b", 0, 0, 0.5]], "relaxed_in": "r²SCAN", "starting_structure": "a calculated one from the Alexandria database"}, "ground_state": {"method": "r²SCAN", "program": "dft", "energy_above_hull_meV_per_atom": 69, "magnetic_order": "none"}, "notes_on_the_results": {"notes": ["By Löwdin's projections in the DFT code, Au's d orbitals hold 9.60 electrons, and dxy + dx²−y² − (dxz + dyz)/2 − dz² is −0.01, with z along the axis of Vzz. These counts move charge from anions to cations, so they compare only between sites with like neighbours, and to about 0.03 electron. A positive imbalance makes Vzz more positive, but uneven p orbitals, which aren't counted, often outweigh it.", "The gradient at Au is less sure than the known error says. Those of linear gold(I) were 11 to 38% too small, and those of square-planar gold(III) up to 1.9 mm/s off, most of all where the measured one is near zero.", "At Sc, Rh and Zn, a coarser mesh of k-points may change the gradient by up to a quarter, or by 0.04 × 10²¹ V/m² where it is small."]}, "run_times": {"this_property": ["r²SCAN single point with electric field gradients (4 atoms, 16,000 k-points): 61 s on 4 vCPUs (Intel Xeon).", "r²SCAN single point with electric field gradients on a coarser k-mesh as a check (4 atoms, 6,400 k-points): 48 s on 4 vCPUs (Intel Xeon).", "r²SCAN single point (4 atoms, 3,456 k-points): 38 s on 4 vCPUs (AMD EPYC).", "Together these used 9.8 vCPU-minutes."]}}